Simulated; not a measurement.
{"formula": "MgV2Pd8", "space_group": "C2/m", "property": "relaxed structure and formation energy", "method": {"name": "r²SCAN", "program": "dft", "known_error": "On magnetic metals in our tests, it missed measured formation enthalpies by 0.08 eV per atom and volumes by 2% on average. Its competing phases and elements may have used any of our builds. Put on one zero, their energies agreed within 0.13 meV per atom in nine of ten, but about one magnetic run in fifty ended in another state."}, "notes": ["A learned potential took the relaxation's first steps, and DFT finished it. No distortion of lower symmetry was looked for, except any that an order of spins or orbitals brings, so the crystal may be unstable against one.", "The hull is built from a list of measured and predicted phases of these elements, in the same method. Most of those were relaxed by a learned potential and then loosely by DFT, which in a few left the potential's cell as it was.", "In our tests the cohesive energies of 22 transition metals missed by 0.4 eV per atom on average, and a compound carries its elements' errors in proportion.", "The states at the Fermi level are averaged over about 0.1 eV.", "A label such as Pd1 counts that element's sites, in the structure's order.", "The formation energy is relative to hcp Mg, bcc V and fcc Pd (ferromagnetic in r²SCAN, unlike the real metal; the moments lower that metal by about 10 meV per Pd atom).", "Our list of phases has no other structure of this formula, so none was compared.", "A non-collinear magnetic order, of which none was calculated, may be lower.", "r²SCAN can give a metal moments that are too large, or that the real one lacks, and can choose the wrong order."], "values": {"formation_energy_eV_per_atom": -0.336, "energy_above_hull_meV_per_atom": 40, "cohesive_energy_eV_per_atom": 4.32, "band_gap_eV": 0.0, "states_at_fermi_level_per_eV_per_atom": 0.76, "unenhanced_sommerfeld_coefficient_mJ_per_K2_per_mol_of_atoms": 1.8, "density_g_per_cm3": 9.93, "volume_Å3_per_atom": 14.85, "magnetic_order": "antiferromagnetic", "kind_of_order_is_decided_in_this_method": true, "net_moment_μB_per_formula_unit": 0.0, "dimensions_of_bonding": 3, "is_polar": false, "nearest_neighbours_Å": {"V–Pd": 2.64, "Mg–Pd": 2.71}, "neighbours": {"Mg": "12 Pd at 2.71 to 2.84 Å [cuboctahedron]", "V": "10 Pd at 2.64 to 2.75 Å and 2 V at 2.90 Å [cuboctahedron]", "Pd1": "3 V (2 at 2.69 and 1 at 2.71 Å), 8 Pd at 2.73 to 2.92 Å and 1 Mg at 2.82 Å [cuboctahedron]", "Pd2": "3 V (1 at 2.64 and 2 at 2.75 Å), 1 Mg at 2.71 Å and 8 Pd (1 at 2.72, 3 at 2.74 and 4 at 2.77 Å) [cuboctahedron]", "Pd3": "3 V (2 at 2.67 and 1 at 2.70 Å), 7 Pd at 2.72 to 2.88 Å and 2 Mg at 2.84 Å [cuboctahedron]", "Pd4": "1 V at 2.67 Å, 9 Pd at 2.74 to 2.88 Å and 2 Mg at 2.78 Å [cuboctahedron]"}, "shortest_distances_of_other_pairs_Å": {"Mg–V": 3.85, "Mg–Mg": 3.94}, "lowest_mixture_of_other_formulas": [{"formula": "MgVPd6", "space_group": "P4/mmm", "share_of_atoms": 0.727, "formation_energy_eV_per_atom": -0.4, "structure_is_from": "Alexandria"}, {"formula": "VPd2", "space_group": "Immm", "share_of_atoms": 0.273, "formation_energy_eV_per_atom": -0.314, "structure_is_from": "the Materials Project"}], "energy_above_that_mixture_meV_per_atom": 40}, "structure": {"cell": {"a": 13.942, "b": 3.939, "c": 6.181, "beta": 105.68}, "sites": [["Mg", "2a", 0, 0, 0], ["V", "4i", 0.2744, 0, 0.3512], ["Pd", "4i", 0.0991, 0, 0.4626], ["Pd", "4i", 0.1815, 0, 0.9182], ["Pd", "4i", 0.356, 0, 0.801], ["Pd", "4i", 0.4542, 0, 0.2744]], "relaxed_in": "r²SCAN", "before_relaxation": {"source": "a calculated one from the Alexandria database", "space_group": "C2/m", "cell": {"a": 13.999, "b": 3.956, "c": 6.249, "beta": 105.96}, "sites": [["Mg", "2a", 0, 0, 0], ["V", "4i", 0.2749, 0, 0.3488], ["Pd", "4i", 0.101, 0, 0.4649], ["Pd", "4i", 0.1819, 0, 0.9184], ["Pd", "4i", 0.354, 0, 0.7963], ["Pd", "4i", 0.4541, 0, 0.2737]]}}, "run_times": {"relaxation_and_ground_state": ["The learned potential PET-OMat, first guess at the structure, which DFT may not use (11 atoms): 8 s on 4 vCPUs (Intel Xeon).", "r²SCAN single point (11 atoms, 72 k-points, spin-polarised): 18 s on 4 vCPUs (AMD EPYC).", "r²SCAN single point, 24 runs: from 8 s (11 atoms, 336 k-points, light settings) to 3.3 min (44 atoms, 160 k-points, spin-polarised) on 16 vCPUs (AMD EPYC), summing to 17 min.", "r²SCAN relaxation, 3 runs (spin-polarised, 5 steps): from 27 s (11 atoms, 240 k-points) to 2.5 min (44 atoms, 75 k-points) on 16 vCPUs (AMD EPYC), summing to 3.9 min.", "r²SCAN single point with band energies, 2 runs (22 atoms, 320 k-points, spin-polarised): 2.5 min (bands at 211 k-points) and 3.5 min (bands at 210 k-points) on 16 vCPUs.", "Together these used 7.2 vCPU-hours."]}}